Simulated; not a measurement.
{"material": "amorphous SiO₂/largely crystalline HfO₂ with an oxide layer of 75% Ba and 25% La", "family": "dipole layers between amorphous silica and largely crystalline hafnia", "design": {"dopant": "Ba", "codopant": "La", "share": 25}, "added_cations_1e14_per_cm2": {"Ba": 5.44, "La": 1.81}, "method": "Learned potentials made this structure. NEP89 quenched the two films, and PET-MAD relaxed them, and then, with every mass set to 25 u, melted the middle of the stack at 5000 K, held it at 3200 K for 4.5 ps, cooled it to 1400 K in 9 ps and then to 100 K, and relaxed it. r²SCAN at 500 eV (PAW, Γ point, dipole correction) then relaxed it for up to 12 steps, towards 0.12 eV/Å. Atoms tagged 0 stayed where the potentials put them, and those tagged 2 moved as one body. The undoped stacks' and crystalline oxides' values were calculated beforehand in the DFT code, with the same PAW files. A threshold shift is the vacuum step of a blank, which is the same stack with a layer of HfO₂, less this stack's.", "check_against_measurements": "This method missed its check: for six elements, differences between mean shifts were 0.32 V off, where 0.25 was allowed and predicting no change gives 0.44. That supports a large change's direction, and not its size. The other quantities are unchecked. No measured shift was compared for Ba.", "limits": "There is no silicon channel, gate metal or fixed charge, and the layer was put at the interface by hand. The potentials have no explicit long-range electrostatics. PET-MAD's energies favour large dipoles more than r²SCAN's do, so it probably exaggerates differences between layers. The slab's free faces can set its gap. The melt's height is fixed by an assumed volume for each oxide, which the added thickness mostly repeats.", "note": "This is one small glass. Its step scatters from glass to glass by 0.6 to 1.2 V, depending on the layer, so only the mean of many is a prediction. A state's shares are as the DFT code divides it among the atoms, and another division would give other shares.", "zero_of_the_shifts": "The blank only adds HfO₂ to HfO₂, which should shift nothing, yet its vacuum step lies 0.26 ± 0.05 V from that of the stack with no layer, for an unknown cause. So the zero of these shifts is unsure by about that much, and those from the blank were mostly more negative than the measured ones.", "threshold_shift_of_all_cells_V": {"mean": -1.266, "standard_error": 0.076, "cells": 128, "mean_from_the_stack_with_no_layer": -1.001}, "r2SCAN": {"vacuum_step_hafnia_less_silica_eV": -0.101, "slab_gap_eV": 4.184, "highest_filled_state_shares": {"Si": 0.0, "O": 0.94, "Hf": 0.04, "Ba": 0.01, "La": 0.0}, "lowest_empty_state_shares": {"Si": 0.22, "O": 0.69, "Hf": 0.01, "Ba": 0.05, "La": 0.04}, "threshold_shift_V": -1.425, "largest_force_left_eV_per_angstrom": 0.116, "dopants": {"Ba": {"effective_coordination_number": 5.33, "oxygen_bond_angstrom": 2.67, "share_of_its_oxygens_on_Si": 0.65, "share_of_its_oxygens_on_Hf": 0.46}, "La": {"effective_coordination_number": 4.77, "oxygen_bond_angstrom": 2.366, "share_of_its_oxygens_on_Si": 0.2, "share_of_its_oxygens_on_Hf": 0.8}}, "Si_O_Si_bridges": 42, "oxygens_on_one_Si": 12, "O_O_bonds": 0}, "structure_from_the_learned_potentials": {"cell_angstrom": [10.5, 10.5, 30.0], "elements": "Si Si O O Si O Si O Si Si O O O O O O Si O O Si O O Si O O O O O Si O O O O Si O O Si Si O O Si O Si Si O O Si Si O O O O O O Si O O O O O O O Si O O Si O Si Si O O Si O O O Hf Hf O Hf Hf O Hf Hf O O O O O O Hf O O O O O O O O O Hf Hf O O O Hf Hf O O O Hf O O O O Hf O Hf O O Hf Hf O Hf Hf Hf Hf O O O O O Hf O Hf O O O O O Hf O O O Hf Ba O Ba O Ba O Ba O O O O La O Ba La Ba O", "tags": "10101111000111100010000110110000000110011110001110101001110001100001000111221222111212212211122122212112111212222121112212112121112222112121112211111111111111111", "positions_angstrom": [[5.03, 3.608, 17.227], [3.743, 7.962, 6.379], [9.519, 9.678, 13.514], [6.683, 7.696, 8.274], [10.429, 5.043, 11.113], [1.32, 7.9, 9.704], [6.17, 8.326, 11.407], [2.68, 5.584, 9.296], [7.82, 4.75, 7.432], [2.595, 2.684, 7.709], [5.491, 1.182, 6.546], [0.643, 1.734, 13.745], [0.091, 5.465, 14.859], [4.927, 8.198, 12.367], [6.174, 9.561, 10.329], [7.615, 5.301, 8.951], [2.109, 6.927, 8.689], [10.08, 1.79, 8.545], [6.294, 6.829, 10.682], [6.416, 6.373, 9.159], [4.412, 10.348, 8.508], [3.906, 3.559, 8.028], [4.159, 0.345, 6.971], [7.344, 2.893, 14.105], [9.884, 6.268, 10.176], [9.396, 4.462, 7.269], [4.779, 1.09, 11.091], [2.862, 0.556, 12.723], [6.806, 7.455, 6.663], [1.114, 6.364, 7.557], [6.284, 1.548, 9.042], [2.072, 2.208, 9.145], [2.573, 7.153, 5.527], [4.028, 4.717, 9.149], [5.128, 5.672, 8.496], [10.455, 3.65, 10.261], [10.172, 7.815, 9.738], [6.64, 1.864, 7.477], [7.368, 5.939, 6.407], [9.971, 7.205, 12.927], [1.617, 1.636, 12.522], [5.656, 3.89, 18.763], [9.19, 8.554, 12.46], [9.496, 8.738, 6.734], [3.752, 9.564, 6.079], [1.523, 3.654, 7.035], [4.447, 1.084, 12.716], [0.575, 2.226, 9.767], [4.118, 4.311, 10.732], [0.493, 5.216, 5.339], [1.476, 5.376, 11.535], [6.892, 3.44, 7.2], [3.482, 5.342, 13.078], [9.544, 8.254, 8.296], [1.056, 6.641, 5.965], [9.48, 4.792, 12.425], [7.555, 8.402, 12.289], [0.694, 1.301, 11.117], [3.296, 7.754, 7.944], [2.926, 1.389, 6.818], [8.011, 1.134, 7.079], [9.691, 8.83, 10.902], [2.865, 4.526, 11.867], [10.473, 7.84, 5.782], [5.292, 7.533, 6.047], [9.605, 1.288, 7.051], [10.063, 10.273, 6.669], [5.377, 0.37, 9.759], [0.107, 3.94, 6.331], [7.954, 8.522, 6.192], [10.096, 2.412, 5.943], [9.494, 5.85, 13.79], [0.477, 5.845, 21.043], [2.808, 0.133, 19.676], [1.815, 4.023, 22.844], [8.535, 0.522, 24.226], [6.213, 1.661, 14.968], [4.534, 7.528, 22.65], [3.288, 0.524, 24.235], [5.949, 2.274, 23.125], [5.412, 7.554, 18.716], [1.46, 9.265, 19.172], [3.689, 8.022, 17.108], [9.786, 4.026, 22.639], [8.3, 9.098, 20.227], [9.785, 0.525, 22.643], [4.584, 2.277, 24.602], [8.4, 2.117, 20.62], [4.534, 0.528, 22.647], [0.702, 5.774, 23.125], [0.409, 2.268, 20.868], [7.651, 0.369, 15.358], [6.047, 2.334, 16.893], [9.783, 7.525, 22.64], [1.814, 7.526, 22.845], [0.148, 0.324, 18.744], [9.832, 2.277, 24.599], [7.392, 9.275, 24.649], [7.392, 5.77, 24.654], [6.558, 9.318, 18.49], [5.949, 9.274, 23.127], [3.398, 2.516, 20.437], [8.559, 5.779, 20.093], [2.142, 2.274, 24.661], [9.464, 7.441, 20.57], [9.428, 0.379, 20.402], [3.329, 5.465, 20.251], [2.143, 9.275, 24.66], [5.377, 9.243, 20.912], [3.287, 7.524, 24.237], [7.064, 0.524, 22.834], [4.534, 4.032, 22.65], [1.814, 0.524, 22.847], [2.763, 7.875, 19.838], [0.701, 2.274, 23.129], [5.862, 2.314, 20.975], [7.092, 2.2, 19.054], [5.762, 5.777, 21.064], [9.833, 9.27, 24.6], [8.538, 7.52, 24.226], [9.605, 3.968, 20.31], [7.391, 2.272, 24.648], [4.46, 0.69, 20.573], [4.579, 7.349, 20.513], [0.7, 9.273, 23.128], [1.66, 6.023, 19.27], [7.064, 4.024, 22.835], [0.206, 7.537, 18.952], [2.079, 9.178, 17.269], [5.26, 9.38, 16.971], [7.061, 7.522, 22.842], [3.287, 4.024, 24.236], [9.833, 5.771, 24.597], [8.537, 4.021, 24.224], [0.638, 4.304, 18.92], [3.775, 7.588, 15.25], [4.584, 5.775, 24.611], [7.948, 8.535, 17.219], [2.141, 5.775, 24.656], [4.687, 4.059, 20.571], [0.354, 9.326, 20.997], [8.525, 3.542, 18.576], [4.586, 9.277, 24.606], [5.947, 5.772, 23.133], [6.322, 8.488, 14.769], [3.481, 3.159, 17.347], [2.464, 4.797, 15.462], [4.665, 2.461, 13.558], [2.537, 7.992, 13.085], [8.091, 0.522, 18.444], [6.04, 4.851, 13.202], [2.348, 3.03, 12.122], [2.652, 6.296, 17.571], [5.48, 0.172, 13.586], [5.65, 0.622, 19.023], [9.324, 10.169, 16.578], [5.353, 4.782, 16.186], [8.887, 1.514, 12.704], [1.799, 2.227, 18.884], [7.92, 5.628, 17.193], [8.017, 6.102, 14.397]]}, "structure_after_r2SCAN": {"cell_angstrom": [10.5, 10.5, 30.0], "elements": "Si Si O O Si O Si O Si Si O O O O O O Si O O Si O O Si O O O O O Si O O O O Si O O Si Si O O Si O Si Si O O Si Si O O O O O O Si O O O O O O O Si O O Si O Si Si O O Si O O O Hf Hf O Hf Hf O Hf Hf O O O O O O Hf O O O O O O O O O Hf Hf O O O Hf Hf O O O Hf O O O O Hf O Hf O O Hf Hf O Hf Hf Hf Hf O O O O O Hf O Hf O O O O O Hf O O O Hf Ba O Ba O Ba O Ba O O O O La O Ba La Ba O", "tags": "10101111000111100010000110110000000110011110001110101001110001100001000111221222111212212211122122212112111212222121112212112121112222112121112211111111111111111", "positions_angstrom": [[4.746, 3.49, 16.902], [3.743, 7.962, 6.379], [9.601, 9.595, 13.552], [6.683, 7.696, 8.274], [10.333, 5.041, 11.048], [1.308, 7.894, 9.702], [6.156, 8.355, 11.368], [2.684, 5.59, 9.297], [7.82, 4.75, 7.432], [2.595, 2.684, 7.709], [5.491, 1.182, 6.546], [0.614, 1.852, 13.722], [-0.268, 5.302, 14.834], [4.826, 8.192, 12.188], [6.209, 9.594, 10.292], [7.615, 5.301, 8.951], [2.109, 6.927, 8.689], [10.08, 1.79, 8.545], [6.367, 6.852, 10.674], [6.416, 6.373, 9.159], [4.412, 10.348, 8.508], [3.906, 3.559, 8.028], [4.159, 0.345, 6.971], [7.202, 2.848, 13.908], [9.823, 6.281, 10.118], [9.396, 4.462, 7.269], [4.659, 1.078, 10.997], [2.71, 0.53, 12.601], [6.806, 7.455, 6.663], [1.114, 6.364, 7.557], [6.284, 1.548, 9.042], [2.072, 2.208, 9.145], [2.573, 7.153, 5.527], [4.028, 4.717, 9.149], [5.128, 5.672, 8.496], [10.428, 3.68, 10.16], [10.154, 7.822, 9.744], [6.64, 1.864, 7.477], [7.368, 5.939, 6.407], [9.85, 7.124, 12.886], [1.526, 1.667, 12.463], [5.348, 3.826, 18.421], [9.149, 8.527, 12.477], [9.496, 8.738, 6.734], [3.752, 9.564, 6.079], [1.523, 3.654, 7.035], [4.291, 1.038, 12.604], [0.561, 2.247, 9.752], [4.086, 4.292, 10.714], [0.493, 5.216, 5.339], [1.371, 5.388, 11.473], [6.892, 3.44, 7.2], [3.35, 5.372, 12.983], [9.544, 8.254, 8.296], [1.056, 6.641, 5.965], [9.338, 4.748, 12.306], [7.509, 8.519, 12.293], [0.594, 1.31, 11.087], [3.296, 7.754, 7.944], [2.926, 1.389, 6.818], [8.011, 1.134, 7.079], [9.681, 8.817, 10.924], [2.769, 4.542, 11.778], [10.473, 7.84, 5.782], [5.292, 7.533, 6.047], [9.605, 1.288, 7.051], [10.063, 10.273, 6.669], [5.368, 0.368, 9.739], [0.107, 3.94, 6.331], [7.954, 8.522, 6.192], [10.096, 2.412, 5.943], [9.263, 5.774, 13.69], [0.128, 5.714, 20.633], [2.463, 0.004, 19.243], [1.454, 3.887, 22.437], [8.173, 0.386, 23.819], [6.072, 1.594, 14.756], [4.172, 7.392, 22.244], [2.927, 0.388, 23.828], [5.588, 2.138, 22.718], [5.13, 7.346, 18.349], [1.106, 9.135, 18.782], [3.344, 7.908, 16.851], [9.424, 3.89, 22.233], [7.952, 8.953, 19.898], [9.423, 0.389, 22.237], [4.223, 2.141, 24.195], [8.047, 2.019, 20.329], [4.172, 0.392, 22.241], [0.34, 5.638, 22.719], [0.054, 2.099, 20.439], [7.527, 0.307, 15.055], [5.794, 2.223, 16.639], [9.421, 7.389, 22.234], [1.453, 7.39, 22.438], [-0.189, 0.196, 18.331], [9.471, 2.141, 24.193], [7.031, 9.139, 24.242], [7.03, 5.634, 24.248], [6.219, 9.212, 18.292], [5.587, 9.138, 22.721], [3.021, 2.389, 20.013], [8.212, 5.654, 19.708], [1.78, 2.138, 24.254], [9.125, 7.312, 20.176], [9.086, 0.293, 20.03], [2.953, 5.378, 19.907], [1.781, 9.139, 24.253], [5.054, 9.109, 20.449], [2.925, 7.388, 23.83], [6.702, 0.388, 22.427], [4.173, 3.896, 22.243], [1.452, 0.388, 22.44], [2.487, 7.764, 19.288], [0.34, 2.138, 22.722], [5.484, 2.209, 20.592], [6.761, 2.089, 18.761], [5.409, 5.625, 20.666], [9.472, 9.134, 24.193], [8.176, 7.384, 23.82], [9.285, 3.839, 19.933], [7.029, 2.136, 24.242], [4.079, 0.587, 20.175], [4.24, 7.189, 20.111], [0.339, 9.137, 22.722], [1.308, 5.888, 18.846], [6.703, 3.888, 22.428], [-0.141, 7.402, 18.541], [1.66, 9.004, 16.856], [4.887, 9.29, 16.774], [6.699, 7.386, 22.435], [2.925, 3.888, 23.829], [9.471, 5.635, 24.19], [8.176, 3.885, 23.818], [0.32, 4.159, 18.523], [3.571, 7.512, 15.0], [4.222, 5.639, 24.205], [7.573, 8.383, 16.974], [1.779, 5.639, 24.249], [4.29, 3.94, 20.181], [0.017, 9.189, 20.589], [8.209, 3.393, 18.237], [4.224, 9.141, 24.199], [5.585, 5.636, 22.726], [6.037, 8.384, 14.664], [3.208, 3.019, 17.009], [2.13, 4.571, 15.164], [4.493, 2.408, 13.441], [2.382, 7.998, 12.92], [7.759, 0.386, 18.219], [5.849, 4.803, 13.112], [2.248, 3.042, 11.994], [2.343, 6.113, 17.179], [5.302, 0.097, 13.439], [5.303, 0.544, 18.67], [9.112, 9.85, 16.295], [5.088, 4.628, 15.832], [8.836, 1.452, 12.751], [1.445, 2.076, 18.431], [7.518, 5.542, 17.012], [7.768, 6.112, 14.18]]}, "run_times": ["melt and quench of 2 cells with the learned potential PET-MAD, 64 runs (161 atoms): 2,527 to 5,559 s each on 4 vCPUs (AMD EPYC, Intel Xeon).", "r²SCAN relaxation, 128 runs (161 atoms): 138 to 1,475 s each on 16 vCPUs (AMD EPYC, Intel Xeon).", "HSE06 single point, 4 runs (161 atoms): 414 to 770 s each on 16 vCPUs (AMD EPYC, Intel Xeon)."]}